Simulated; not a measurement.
{"property": "capture of carriers at a defect's level", "host": "zinc-blende GaAs", "formula": "GaAs", "space_group": "F-43m", "defect": "Zn on a site of Ga next to a vacancy of As", "symbol": "Zn_Ga–v_As", "level": "(-1/-2)", "series": ["Capture at the levels of Zn_Ga–v_As in zinc-blende GaAs", "Capture at the (-1/-2) level of Zn_Ga in zinc-blende GaAs, alone and with a neighbouring defect", "Capture at the (-1/-2) level of v_As in zinc-blende GaAs, alone and with a neighbouring defect"], "method": "Every value is calculated by DFT, and not measured, in our plane-wave PAW DFT code. Each is under its method's name: the screened hybrid HSE06; DD-r²SCAN, which is r²SCAN with a share of 1/ε∞ = 0.086 of unscreened exact exchange; the middle-range hybrid HISS; or plain r²SCAN, whose gap is too narrow. The cell has 216 sites, on r²SCAN's lattice, with one mean-value k-point and smooth cutoffs centred on 300 eV (HSE06 and HISS) and 360 eV (DD-r²SCAN and r²SCAN). The defect's runs and the band edges take large frozen cores for As. Each charge's start came from a search of many sites, shapes and spins in r²SCAN and HSE06, on an earlier build. HSE06 relaxed those starts. To find two states that a downhill path joins, one charge's structure is then given the other charge and relaxed. Each method relaxed both states at those spins, and followed each along the line through the minima, with closed shells kept unpolarised. Lower electronic states were searched for at both minima's structures, and not at the other points. The points take a looser SCF tolerance than the default, which moved a test's energy by under 0.2 meV. Where the carrier leaves its orbital on the defect, the difference of the two curves is extended as a straight line. Levels have Kumagai and Oba's correction (Phys. Rev. B 89, 195205), and count from that method's own band edges. The ions beyond the cell are added, as a second vibration that a point charge displaces, to the relaxation energies, Huang–Rhys factors, light, barriers and cross-sections. Cross-sections follow Alkauskas, Yan and Van de Walle (Phys. Rev. B 90, 075202), on each method's anharmonic curves. All take HSE06's electron–phonon coupling with the bands within 26 meV of the edge, uncorrected for the cell's charge, and a point charge's Sommerfeld factor at HSE06's harmonic mean mass. That analysis is by our own code. There is no spin–orbit coupling, dispersion term, vibrational entropy or narrowing of the gap by vibrations.", "lab_check": {"result": "This kind missed most of the marks that were set before it was compared with measurements. Only its levels passed. The figures are HSE06's, mostly for Si, Ge and GaN, and no gate oxide or silicon nitride was checked.", "levels": "Passed in HSE06 and DD-r²SCAN, and missed in the other two. 55 of 57 were found, and missed by 0.13 eV on average (10% of the gap), and by up to 0.67. DD-r²SCAN's missed by 0.13, HISS's by 0.18 and r²SCAN's by 0.28. Differences within a host missed by 0.14 eV, which is 90% of their mean size, though those over 0.2 eV had the right sign in 93% of pairs. The only three in oxides (Ga₂O₃ and ZnO) were all about 0.4 eV too shallow (34 to 71% of their depth). HSE06's gaps of GaN and AlN are 8% too narrow, and the other hybrids' 5 to 16% too wide. Oxides' gaps may be further off.", "relaxation_energies": "Missed. 20 were too large by 0.17 eV on average (53% of the measured mean), as an offset and not a factor, and the other hybrids' were larger still. In GaN about 0.07 eV of that comes from how the measured ones are defined. Changes within a host were good to 28%, and those over 0.1 eV had the right sign in 96% of pairs. Ten phonon energies were 37% too low, largely as they leave out the ions beyond the cell.", "light": "Missed. All 16 energies were too low, by 0.45 eV on average (17%; DD-r²SCAN's missed by 12% and HISS's by 11%) and by up to 1.3 in ZnO, though changes over 0.2 eV within a host all had the right sign. Ten widths in GaN were within 11% on average, but their order was unreliable.", "cross_sections": "Missed badly. 30 of 44 got a value. The 16 that release under three times their relaxation energy were off by a median factor of 10, and by up to 10⁵. The other 14 were off by a median factor of about 6,000, and by up to 10¹⁰ or more, nearly all too low, as were all 7 at attractive centres.", "barriers": "Missed. The cross-sections' own had a value for only 11, which missed by 0.02 eV on average, or as much as their size. Of the 16 classical barriers on the curves, 8 were under 0.1 eV, and the rest were 0.12 to 2.3 eV. So a high barrier or a small cross-section here doesn't show that the real capture is slow."}, "known_error": "A random sample, of 69 levels of 25 defects, was repeated in HSE06 in a cell about twice as large, at one k-point. In gaps over 2 eV the levels moved by 0.3% of the gap on average, the relaxation energies by 1.5% of their mean and the barriers by 5% of theirs. In narrower gaps those were 1.3%, 7% and 27%, the last mostly in a few cases. Cross-sections typically moved under twofold, but at worst by over 10⁵ (in Ge). By the later, fuller set of those repeats, about one in nine distances between the minima, and one in seven Huang–Rhys factors, moved by 10% or more. Searching 26 crossings in all coordinates changed their barriers by about 20% of their mean, and lowered 5 by over 0.1 eV. In a small cell, VASP's HSE06 repeated 172 sums of the two relaxation energies to 0.3% of their mean in the wider gaps, and to 0.5% in the narrower. In one more it ended in another electronic state, and was 55% higher. A barrier that rests on an extended curve is rough. Searching 61 defects again, with three times the random moves, found a lower state at 7 of their 183 stable charges (4%).", "definitions": "Q is the mass-weighted distance along the straight line from the higher charge's minimum (x = 0) to the lower's (x = 1). A charge's relaxation energy is its energy at the other's structure above its own minimum. Its phonon energy is from the cell's curvature along Q about that minimum, and its Huang–Rhys factor counts the phonons in its relaxation. A barrier on the curves is the least classical energy at which the two states meet, with the carrier at its band's edge. Tunnelling or a crossing off the line can make a real activation energy far lower, and a repulsive centre's field adds to it. Marcus's is (released − λ)²/4λ, for the mean relaxation energy λ, where the two are within twofold. A capture is inverted if it releases more than the final charge's relaxation energy. Light's energies are vertical ones, between the level and that band's edge. They're given where they lie in the gap and both charges keep the carrier on the defect, and don't show that it glows. A width is at half height, for a Gaussian. It takes one vibration along the line for all those in the cell, and so is narrower than they would give wherever soft and stiff ones both take part. A cross-section is for direct capture by many phonons alone, into one final structure, and is the coefficient over √(3kT/m), with the density-of-states mass. It leaves out capture through excited or hydrogen-like states, other vibrations, Auger capture and light, so a real one can be far larger. The carrier is taken to be in its band, though many oxides trap holes by themselves. A host's atom between the sites, with an empty site beside it, has sometimes just swung aside by about 1 Å, with its bonds whole. A small v is a vacancy.", "notes_with_values_in_HSE06_unless_they_name_another_method": ["Some of these results are doubtful; see the notes after them."], "band_gap_eV": {"HSE06": 1.35, "DD-r²SCAN": 1.35, "HISS": 1.72, "r²SCAN": 0.96}, "level_above_valence_band_eV": {"HSE06": 1.08, "DD-r²SCAN": 1.09, "HISS": 1.33, "r²SCAN": 0.85}, "distance_between_the_minima_u½Å": {"HSE06": 8.39, "DD-r²SCAN": 8.62, "HISS": 9.67, "r²SCAN": 8.23}, "longest_move_of_an_atom_Å": {"HSE06": 0.73, "DD-r²SCAN": 0.77, "HISS": 0.92, "r²SCAN": 0.72}, "part_of_each_relaxation_energy_from_ions_beyond_the_cell_eV": 0.01, "states": [{"charge": -1, "net_spin_μB": 1, "structure_in_HSE06": "One Zn lies 0.33 Å from a 4-fold site of Ga, with 3 As at 2.39 to 2.40 Å. A 4-fold site of As is empty, 2.79 Å from the Zn. Of the host's other atoms, these have drawn together: Ga–Ga from 4.01 to 2.87 Å.", "relaxation_energy_eV": {"HSE06": 0.39, "DD-r²SCAN": 0.42, "HISS": 0.6, "r²SCAN": 0.34}, "phonon_energy_meV": {"HSE06": 9, "DD-r²SCAN": 9, "HISS": 11, "r²SCAN": 8}, "Huang_Rhys_factor": {"HSE06": 45.0, "DD-r²SCAN": 46.0, "HISS": 55.0, "r²SCAN": 41.0}}, {"charge": -2, "net_spin_μB": 0, "structure_in_HSE06": "One Ga lies between the sites, with 3 As at 2.58 to 2.93 Å and 2 Ga at 2.64 to 2.65 Å. One Zn lies 0.37 Å from a 4-fold site of Ga, with 3 As at 2.40 Å. A 4-fold site of As is empty, 1.37 Å from the Ga and 2.82 Å from the Zn. A 4-fold site of Ga is empty, 1.21 Å from the Ga and 4.31 Å from the Zn. The two empty sites are 2.45 Å apart. Those two atoms are 3.78 Å apart.", "relaxation_energy_eV": {"HSE06": 0.48, "DD-r²SCAN": 0.51, "HISS": 0.58, "r²SCAN": 0.46}, "phonon_energy_meV": {"HSE06": 13, "DD-r²SCAN": 13, "HISS": 14, "r²SCAN": 13}, "Huang_Rhys_factor": {"HSE06": 36.0, "DD-r²SCAN": 38.0, "HISS": 41.0, "r²SCAN": 35.0}}], "electron_capture": {"reaction": "Zn_Ga–v_As(-1) + e⁻ → Zn_Ga–v_As(-2)", "centre": "repulsive", "energy_released_eV": {"HSE06": 0.27, "DD-r²SCAN": 0.26, "HISS": 0.38, "r²SCAN": 0.11}, "barrier_on_the_curves_eV": {"HSE06": 0.05, "DD-r²SCAN": 0.06, "HISS": 0.06, "r²SCAN": 0.09}, "Marcus's_barrier_eV": {"HSE06": 0.02, "DD-r²SCAN": 0.02, "HISS": 0.02, "r²SCAN": 0.05}, "absorbed_light_that_frees_the_carrier_eV": {"HSE06": 0.66, "DD-r²SCAN": 0.68, "HISS": 0.98, "r²SCAN": 0.45}, "direct_multiphonon_cross_section_at_300_K_cm²": {"HSE06": 2.4e-16, "DD-r²SCAN": 1.4e-16, "HISS": 2.9e-16, "r²SCAN": 2.5e-17}, "its_range_among_the_hybrids_in_decades": 0.3, "in_HSE06": {"coupling_eV_per_u½Å": 0.0078, "coupling_taken_at": "Zn_Ga–v_As(-2)", "Sommerfeld_factor_at_300_K": 0.24, "coefficient_at_300_K_cm³_per_s": 1.1e-08, "cross_section_cm²": {"150 K": 4.4e-17, "450 K": 3.8e-16}, "its_activation_energy_near_300_K_eV": 0.04}}, "hole_capture": {"reaction": "Zn_Ga–v_As(-2) + h⁺ → Zn_Ga–v_As(-1)", "centre": "attractive", "energy_released_eV": {"HSE06": 1.08, "DD-r²SCAN": 1.09, "HISS": 1.33, "r²SCAN": 0.85}, "barrier_rests_on_an_extended_curve_in": "HSE06, DD-r²SCAN and r²SCAN", "barrier_on_the_curves_eV": {"HSE06": 2.27, "DD-r²SCAN": "1.2 to 2.2, by where the extension begins", "HISS": "not found, as too few points count", "r²SCAN": "0.6 to 1.3, by where the extension begins"}, "Marcus's_barrier_eV": {"HSE06": 0.23, "DD-r²SCAN": 0.21, "HISS": 0.24, "r²SCAN": 0.13}, "emitted_light_eV": {"HSE06": 0.69, "DD-r²SCAN": 0.67, "HISS": 0.74, "r²SCAN": 0.51}, "its_width_at_0_K_eV": {"HSE06": 0.12, "DD-r²SCAN": 0.11, "HISS": 0.13, "r²SCAN": 0.11}, "doubts_on_the_cross_section": "An attractive centre often captures much faster through its hydrogen-like states.", "direct_multiphonon_cross_section_at_300_K_cm²": {"HSE06": "under 1e-24"}, "in_HSE06": {"coupling_eV_per_u½Å": 0.0053, "coupling_taken_at": "Zn_Ga–v_As(-1)", "Sommerfeld_factor_at_300_K": 8.7}}, "agreement_between_methods": {"the_level_lies": {"in the gap's upper half": "HSE06, DD-r²SCAN, HISS and r²SCAN"}, "the_electron's_capture_is": {"not inverted": "HSE06, DD-r²SCAN, HISS and r²SCAN"}, "the_hole's_capture_is": {"inverted": "HSE06, DD-r²SCAN, HISS and r²SCAN"}, "range_of_λ_among_the_hybrids_as_percent_of_its_mean": 30}, "atoms_in_HSE06": {"orbital_that_takes_the_carrier": "By Löwdin's projections at x = 0.43 and one k-point, which can make like atoms differ, it has 30% on Ga3 (mostly p), 10% on Ga2 (mostly s) and 7% on Ga1 (mostly p), and 15% on the half of the atoms that is furthest from the defect.", "bonds_and_near_distances_that_change_most_Å_from_-1_to_-2": ["Ga1–Ga3 3.557 → 2.638", "Ga1–As6 2.516 → 2.929", "Ga1–As4 2.640 → 2.899", "Ga1–Zn1 4.004 → 3.785", "Ga1–Ga2 2.868 → 2.649", "Ga3–Ga2 3.560 → 3.774", "Ga2–Zn1 4.005 → 4.123", "Ga3–As7 2.490 → 2.600", "Ga1–As5 2.507 → 2.578"], "shortest_distances_between_a_vacancy's_neighbours_Å": ["Ga–Ga 2.87 → 2.65 (4.01 in the perfect crystal)", "Ga–Ga 3.56 → 2.64 (4.01 in the perfect crystal)", "Ga–Ga 3.56 → 3.77 (4.01 in the perfect crystal)", "Ga–Zn 4.00 → 3.78 (4.01 in the perfect crystal)", "Ga–Zn 4.01 → 4.12 (4.01 in the perfect crystal)", "Ga–Zn 4.14 → 4.14 (4.01 in the perfect crystal)"], "columns": "atom | place at x = 0, in Å from the defect's middle | move to x = 1, in Å | moments at x = 0 and 1, in μB | Bader charges likewise", "nearest_atoms": ["Zn1 | -0.80 0.80 0.81 | -0.03 0.02 0.00 | 0.01 0.00 | 0.58 0.58", "Ga1 | -0.21 -1.82 -2.16 | 0.57 0.09 0.45 | 0.05 0.00 | 0.55 0.47", "Ga2 | 1.82 0.21 -2.16 | 0.03 0.17 -0.13 | 0.05 0.00 | 0.55 0.52", "Ga3 | 2.12 -2.12 0.51 | -0.24 -0.17 -0.14 | 0.36 0.00 | 0.53 0.50", "As1 | 0.84 2.03 2.04 | -0.01 0.01 -0.01 | 0.00 0.00 | -0.82 -0.83", "As2 | -2.03 -0.84 2.04 | 0.00 -0.02 -0.01 | 0.00 0.00 | -0.82 -0.83", "As3 | -2.03 2.03 -0.85 | -0.01 0.01 -0.02 | 0.00 0.00 | -0.83 -0.83", "As4 | -1.84 -3.44 -0.86 | 0.02 -0.01 0.00 | 0.00 0.00 | -0.78 -0.75", "As5 | 0.83 -3.58 -3.61 | 0.04 0.07 0.10 | 0.01 0.00 | -0.81 -0.80", "As6 | -1.98 -0.79 -3.62 | 0.15 -0.09 0.15 | 0.03 0.00 | -0.81 -0.75", "As7 | 3.61 -0.82 2.02 | -0.15 -0.07 -0.14 | 0.06 0.00 | -0.81 -0.80"]}, "curves_in_HSE06": {"columns": "x | Q in u½Å | the cell's energy in eV above its own minimum, of Zn_Ga–v_As(-1) | of Zn_Ga–v_As(-2). Brackets mark a point that the curve leaves out, as one charge's electrons are changing their state there or before it, and a dash one that wasn't obtained.", "points": ["-1.53 | -12.85 | 2.606 | 3.310", "-1.17 | -9.83 | 1.421 | 2.051", "-0.82 | -6.91 | 0.639 | 1.212", "-0.41 | -3.45 | 0.136 | 0.670", "0.00 | 0.00 | 0.000 | 0.467", "0.14 | 1.20 | 0.011 | 0.408", "0.29 | 2.40 | 0.039 | 0.334", "0.43 | 3.59 | 0.079 | 0.251", "0.57 | 4.79 | 0.127 | 0.165", "0.71 | 5.99 | 0.187 | 0.085", "0.86 | 7.19 | 0.267 | 0.025", "1.00 | 8.39 | 0.378 | 0.000", "1.35 | 11.32 | 0.906 | 0.251", "1.52 | 12.73 | 1.392 | 0.646", "1.71 | 14.33 | (2.263) | 1.452", "1.89 | 15.81 | – | 2.653"]}, "host_crystal": {"primitive_cell_Å": ["2.8340 -2.8341 0.0000", "-2.8340 0.0000 -2.8340", "2.8340 2.8341 0.0000"], "supercell_matrix": [[3, 6, 3], [3, 0, 3], [3, 0, -3]], "nearest_image_Å": 17, "means_over_directions_in_r²SCAN": {"optical_permittivity": 11.67, "static_permittivity": 13.6, "mean_longitudinal_optical_phonon_meV": 36}, "masses_of_one_band_and_valley_in_HSE06": {"electron": {"density_of_states": 0.061, "harmonic_mean": 0.061}, "hole": {"density_of_states": 0.58, "harmonic_mean": 0.13}}}, "notes_on_the_results": {"notes_with_values_in_HSE06_unless_they_name_another_method": ["Zn_Ga–v_As(-1) is never the lowest charge (a negative U), by at least 0.02 eV: 0 and -2 are equal at 1.10 eV from the valence band's edge.", "In HSE06 and HISS the carrier moves to other atoms on the way to the valence band, and the curves follow it. Its first orbital might give a lower barrier.", "In HSE06, DD-r²SCAN, HISS and r²SCAN an atom moves by over 0.6 Å, so one straight vibration describes the change only roughly.", "In r²SCAN the range of the hole's barrier includes an extension from a point at which two orbitals seem to mix, which tends to be too high.", "In this host bonds that should be equal can come out slightly unequal. "]}, "run_times": ["HSE06 relaxation and search for lower electronic states in our DFT code, 3 runs (215 atoms): 24 to 43 s each on one H100.", "HSE06 in our DFT code: both charges' relaxations, the points of both curves, and the searches for lower electronic states (215 atoms): 285 s on one H100.", "HSE06 relaxation of the perfect supercell, and band edges in the primitive cell, in our DFT code (216 atoms): 13 s on one H200.", "HSE06 electron–phonon couplings with the band edges in our DFT code (215 atoms): 180 s on one H100.", "DD-r²SCAN in our DFT code: both charges' relaxations, the points of both curves, and the searches for lower electronic states (215 atoms): 375 s on one H100.", "DD-r²SCAN relaxation of the perfect supercell, and band edges in the primitive cell, in our DFT code (216 atoms): 17 s on one H100.", "HISS in our DFT code: both charges' relaxations, the points of both curves, and the searches for lower electronic states (215 atoms): 341 s on one H100.", "HISS relaxation of the perfect supercell, and band edges in the primitive cell, in our DFT code (216 atoms): 24 s on one H100.", "r²SCAN in our DFT code: both charges' relaxations, the points of both curves, and the searches for lower electronic states (215 atoms): 2,130 s on 32 vCPUs (AMD EPYC 9755).", "r²SCAN relaxation of the perfect supercell, and band edges in the primitive cell, in our DFT code (216 atoms): 34 s on 32 vCPUs (AMD EPYC)."]}